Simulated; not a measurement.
{"formula": "Zr2GeC", "space_group": "P6_3/mmc", "property": "relaxed structure and formation energy", "method": {"name": "r²SCAN", "program": "dft", "known_error": "On alloys and other crystals with few anions or none in our tests, it missed measured formation enthalpies by 0.05 eV per atom and volumes by 1.5% on average. Its competing phases and elements may have used any of our builds. Put on one zero, their energies agreed within 0.13 meV per atom in nine of ten, but about one magnetic run in fifty ended in another state."}, "notes": ["A learned potential took the relaxation's first steps, and DFT finished it. No distortion of lower symmetry was looked for, except any that an order of spins or orbitals brings, so the crystal may be unstable against one.", "The hull is built from a list of measured and predicted phases of these elements, in the same method. Most of those were relaxed by a learned potential and then loosely by DFT, which in a few left the potential's cell as it was.", "In our tests the cohesive energies of 22 transition metals missed by 0.4 eV per atom on average, and a compound carries its elements' errors in proportion.", "The states at the Fermi level are averaged over about 0.1 eV.", "The formation energy is relative to ω-Zr (lower in r²SCAN than its usual form), diamond Ge and graphite.", "Our list of phases has no other structure of this formula, so none was compared."], "values": {"formation_energy_eV_per_atom": -0.901, "energy_above_hull_meV_per_atom": 43, "cohesive_energy_eV_per_atom": 6.62, "band_gap_eV": 0.0, "states_at_fermi_level_per_eV_per_atom": 0.39, "unenhanced_sommerfeld_coefficient_mJ_per_K2_per_mol_of_atoms": 0.92, "density_g_per_cm3": 6.7, "volume_Å3_per_atom": 16.56, "magnetic_order": "none", "dimensions_of_bonding": 3, "is_polar": false, "nearest_neighbours_Å": {"Zr–C": 2.31, "Zr–Ge": 2.89}, "neighbours": {"Zr": "3 C at 2.31 Å, 3 Ge at 2.89 Å and 9 Zr (3 at 3.19 and 6 at 3.34 Å)", "Ge": "6 Zr at 2.89 Å [distorted trigonal prism]", "C": "6 Zr at 2.31 Å [CZr₆ octahedron]"}, "shortest_distances_of_other_pairs_Å": {"Ge–Ge": 3.34}, "lowest_mixture_of_other_formulas": [{"formula": "Zr4GeC3", "space_group": "P6_3/mmc", "share_of_atoms": 0.667, "formation_energy_eV_per_atom": -0.979, "structure_is_from": "OQMD"}, {"formula": "ZrGe", "space_group": "Pnma", "share_of_atoms": 0.333, "formation_energy_eV_per_atom": -0.875, "structure_is_from": "the Materials Project"}], "energy_above_that_mixture_meV_per_atom": 43}, "structure": {"cell": {"a": 3.343, "c": 13.69}, "sites": [["Zr", "4f", "1/3", "2/3", 0.593], ["Ge", "2c", "1/3", "2/3", 0.25], ["C", "2a", 0, 0, 0]], "relaxed_in": "r²SCAN", "before_relaxation": {"source": "a calculated one from the Open Quantum Materials Database", "space_group": "P6_3/mmc", "cell": {"a": 3.341, "c": 13.833}, "sites": [["Zr", "4f", "1/3", "2/3", 0.5926], ["Ge", "2c", "1/3", "2/3", 0.25], ["C", "2a", 0, 0, 0]]}}, "notes_on_the_results": {"notes": ["Through its 3 C, Zr shares edges with 3 Zr, and corners with 9 Zr (Zr–C–Zr 93 to 180°). That count leaves out Ge.", "The relaxed crystal is itself among the listed phases, one built by analogy with a form of Zr₂SnC.", "No lower state came from starting with parallel spins."]}, "run_times": {"relaxation_and_ground_state": ["The learned potential PET-MAD, first guess at the structure, which DFT may not use (8 atoms): 14 s on 4 vCPUs (AMD EPYC).", "r²SCAN single point, 5 runs (8 atoms): from 8 s (363 k-points, light settings) to 13 s (900 k-points) on 4 vCPUs (AMD EPYC), summing to 52 s.", "r²SCAN relaxation (8 atoms, 363 k-points, 5 steps): 13 s on 4 vCPUs (AMD EPYC).", "r²SCAN relaxation (8 atoms, 900 k-points, 4 steps): 11 s on 16 vCPUs (AMD EPYC).", "r²SCAN single point with band energies (8 atoms, 432 k-points, bands at 150 k-points): 13 s on 4 vCPUs (AMD EPYC).", "Together these used 9.1 vCPU-minutes."]}}